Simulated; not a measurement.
{"formula": "CaCuScSeS2", "space_group": "Cmcm", "property": "Seebeck coefficient against doping and temperature", "of": {"carriers": "holes"}, "method": {"name": "Boltzmann equation at a constant relaxation time, on HSE06's bands with spin–orbit coupling, as our own script fitted them to its levels and r²SCAN's", "program": "The DFT code and BoltzTraP2 26.3.1", "known_error": "In our tests on 16 doped crystals with gaps under 1 eV in r²SCAN, it missed 66 measured coefficients by 20 μV/K in the median, and nine in ten by under 70. Our checks add no k-points between the lines that a note describes, so a value can occasionally be off by several times what they show, above all where many bands cross near an edge, as in a supercell."}, "notes": ["Each mass is that of one parabolic band with as many holes and the same conductivity or Seebeck coefficient.", "While one sign of carrier conducts, the coefficient depends on how the relaxation time changes with energy, and not on its length. The second set of values has scattering in proportion to the density of states, which in doped crystals missed measurements by more, nearly always falling short, and sometimes had the wrong sign.", "Doping only moves the Fermi level in the static crystal's bands, which is crude at 10²¹ per cm³. Phonon drag and polarons are left out, and whether the crystal can be so doped or so heated isn't calculated.", "The remaining notes are on the crystal's structure and ground state.", "r²SCAN puts Cu's and Ag's filled d levels too high, so such a compound's gap is typically 0.6 to 1.1 eV too narrow, and can close."], "caution": "Some of these results are doubtful; see the notes after them.", "values": {"net_doping_per_cm3": [1e+18, 1e+19, 1e+20, 1e+21], "seebeck_coefficient_microvolt_per_K": {"300 K": [494, 301, 144, 53], "600 K": [622, 425, 241, 94], "900 K": [687, 489, 296, 123]}, "seebeck_coefficient_with_scattering_by_density_of_states_microvolt_per_K": {"300 K": [417, 224, 70, 37], "600 K": [532, 336, 159, 66], "900 K": [606, 409, 223, 88]}, "seebeck_coefficient_by_axis_microvolt_per_K": {"a": {"300 K": [491, 298, 140, 50], "600 K": [615, 418, 234, 90], "900 K": [681, 483, 290, 121]}, "b": {"300 K": [477, 282, 118, 38], "600 K": [590, 393, 210, 81], "900 K": [665, 468, 278, 138]}, "c": {"300 K": [500, 308, 152, 57], "600 K": [633, 437, 251, 98], "900 K": [696, 498, 304, 124]}}, "conductivity_over_relaxation_time_1e18_per_ohm_m_s": {"300 K": [0.04, 0.4, 3.5, 29], "600 K": [0.034, 0.33, 3.2, 29], "900 K": [0.031, 0.31, 3.0, 28]}, "conductivity_over_relaxation_time_by_axis_1e18_per_ohm_m_s": {"a": {"300 K": [0.07, 0.68, 5.9, 45], "600 K": [0.056, 0.55, 5.3, 44], "900 K": [0.05, 0.49, 4.8, 43]}, "b": {"300 K": [0.0051, 0.049, 0.39, 2.1], "600 K": [0.0034, 0.034, 0.3, 2.0], "900 K": [0.0027, 0.027, 0.26, 2.1]}, "c": {"300 K": [0.046, 0.45, 4.2, 41], "600 K": [0.042, 0.42, 4.1, 40], "900 K": [0.04, 0.4, 4.0, 39]}}, "undoped_seebeck_coefficient_microvolt_per_K": {"900 K": -7}, "undoped_seebeck_coefficient_with_scattering_by_density_of_states_microvolt_per_K": {"900 K": -244}, "undoped_seebeck_coefficient_by_axis_microvolt_per_K": {"a": {"900 K": -151}, "b": {"900 K": -737}, "c": {"900 K": 517}}, "undoped_conductivity_over_relaxation_time_1e18_per_ohm_m_s": {"900 K": 0.00026}, "undoped_conductivity_over_relaxation_time_by_axis_1e18_per_ohm_m_s": {"a": {"900 K": 0.00048}, "b": {"900 K": 7.2e-05}, "c": {"900 K": 0.00023}}, "undoped_carriers_of_each_sign_per_cm3": {"900 K": 4100000000000000.0}, "fermi_level_below_the_valence_band_top_eV": {"300 K": [-0.08, -0.02, 0.06, 0.24], "600 K": [-0.23, -0.11, 0.02, 0.23], "900 K": [-0.41, -0.23, -0.04, 0.21]}, "conductivity_mass_in_electron_masses": {"300 K": [0.7, 0.71, 0.81, 0.96], "600 K": [0.84, 0.84, 0.88, 0.98], "900 K": [0.91, 0.92, 0.93, 1.0]}, "seebeck_mass_in_electron_masses": {"300 K": [1.0, 1.0, 1.2, 1.8], "600 K": [1.4, 1.4, 1.5, 1.7], "900 K": [1.5, 1.5, 1.5, 1.5]}, "highest_power_factor_over_relaxation_time_1e10_W_per_m_K2_s": {"300 K": 9.1, "600 K": 27, "900 K": 44}, "doping_at_that_power_factor_per_cm3": {"300 K": 5e+20, "600 K": 6e+20, "900 K": 7e+20}, "seebeck_coefficient_at_that_power_factor_microvolt_per_K": {"300 K": 78, "600 K": 125, "900 K": 150}, "with_a_coefficient_of_at_least_100_microvolt_per_K": {"highest_power_factor_over_relaxation_time_1e10_W_per_m_K2_s": {"300 K": 8.7}, "doping_at_that_power_factor_per_cm3": {"300 K": 3e+20}, "seebeck_coefficient_at_that_power_factor_microvolt_per_K": {"300 K": 100}}, "gap_of_these_bands_eV": 1.64}, "structure": {"cell": {"a": 3.777, "b": 12.76, "c": 10.043}, "sites": [["Ca", "4c", 0, 0.2313, 0.25], ["Cu", "4c", 0, 0.5256, 0.25], ["Sc", "4a", 0, 0, 0], ["Se", "4c", 0, 0.9073, 0.25], ["S", "8f", 0, 0.3691, 0.5677]], "relaxed_in": "r²SCAN", "starting_structure": "a calculated one from the Open Quantum Materials Database"}, "ground_state": {"method": "r²SCAN", "program": "dft", "energy_above_hull_meV_per_atom": 33, "magnetic_order": "none"}, "notes_on_the_results": {"notes": ["The bands are r²SCAN's, corrected by a fit to HSE06's own levels at 39 k-points. Near the edges the fit misses a point that is left out of it by about 2 meV, on average.", "The bands have a gap of 1.64 eV, against a gap of 1.00 eV in r²SCAN with spin–orbit coupling.", "Within 0.3 eV of their top, the valence bands have maxima at Γ (one valley) and at Γ (one valley, 0.11 eV lower).", "The sums count the calculated bands' states within 1.2 eV of the band edges, with BoltzTraP2's limit on the Fermi function's argument (fd._FD_XMAX) set to 60. For the second set, our script finds the mean squared velocity at each energy in bins of 0.005 meV, on up to eight randomly shifted k-meshes.", "BoltzTraP2 interpolated the bands from 697 k-points that symmetry leaves distinct, and misses further points near the edges by about 1 meV. The crystal's lattice planes lie up to 10.0 Å apart, so each k-point near a band edge was put on a line of 16 across the zone, at right angles to those planes. As a check, the sums were repeated with lines of half as many, and with a Fourier series that is smoother from one line to the next, each time with other random shifts. That changes the given tables of Seebeck coefficients and conductivities by 1% or less, with a coefficient's size taken as at least 86 μV/K and at most 500.", "The undoped values hang on the gap, and the coefficient above all on the assumption that electrons and holes have the same relaxation time. At 900 K they hold only for a perfect crystal, since a real one's defects can outnumber so few carriers. At 300 and 600 K so few carriers cross the gap that they aren't given.", "The values without an axis are for grains of all orientations side by side. It can conduct under 5% as well along b as it does at best, so the coefficient there is of little use.", "The highest power factor is sought among the dopings of 10¹⁷ to 10²¹ per cm³ that give the coefficient the carriers' own sign, and leave the Fermi level within 0.5 eV of the gap. At 300 K its coefficient is under 100 μV/K in size, so the carriers' own conduction of heat would leave a poor thermoelectric."]}, "run_times": {"this_property": ["r²SCAN+SOC single point with band energies, 5 runs (12 atoms, 48 k-points): from 9 s (bands at 4 k-points) to 40 s (bands at 70 k-points) on 16 vCPUs, summing to 1.9 min.", "Gaussian-process model of a hybrid's correction to the bands, 3 runs: 1 s each on 4 vCPUs (AMD EPYC), summing to 3 s.", "HSE06+SOC single point with band energies, 2 runs (12 atoms, 20 k-points, light settings): 57 s (bands at 12 k-points) and 2.8 min (bands at 18 k-points) on 16 vCPUs.", "r²SCAN+SOC single point with band energies, 6 runs (12 atoms, 48 k-points): from 64 s (bands at 90 k-points) to 90 s (bands at 91 k-points) on 16 vCPUs (Intel Xeon), summing to 7.3 min.", "BoltzTraP2, band interpolation and Boltzmann transport, 3 runs (12 atoms, 8 bands): from 10 s (369 irreducible k-points) to 12 s (697 irreducible k-points) on 4 vCPUs (AMD EPYC), summing to 34 s.", "BoltzTraP2, band interpolation and search for valleys (12 atoms, 8 bands, 162 irreducible k-points): 3 s on 4 vCPUs (AMD EPYC).", "Together these used 3.5 vCPU-hours."]}}